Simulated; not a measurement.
{"formula": "MoSi2O6", "space_group": "C2/c", "property": "dielectric response", "method": {"name": "r²SCAN+U (U = 2.7 eV on Mo) finite displacements for the vibrations and the Born charges, by forces and Berry phases, and HSE06 perturbation theory for the electronic permittivity, at 0 K, in its magnetic order", "program": "dft", "known_error": "In our tests of this method on magnetic insulators in which HSE06 gave a value, most of them with a U, the electronic permittivity was typically 5% from the measured one (12 crystals, whose mean errors reached 10%), and the static one typically 7% (15, many measured at room temperature, whose mean errors reached 21%), but no tested crystal had a moment on a 4d or 5d metal."}, "notes": ["Perturbation theory here doesn't take r²SCAN with spin, so the electronic permittivity is HSE06's, on the same structure.", "The indices and the reflectance, at normal incidence, hold well below the gap and above the vibrations, and the polarisability is by Clausius and Mossotti's relation. A single permittivity is a mean over directions, and the single index and the reflectance follow from the mean electronic permittivity. The principal indices are listed lowest first, and the birefringence is their spread.", "Tensors have x along a and y in the plane of a and b, and a Born tensor is that of the atom at its site's listed position, with a row for each direction of the field. An element's sites are numbered in the structure's order.", "The listed frequencies are harmonic, at Γ and transverse, with each degenerate set given once, and a negative one is imaginary. Stability away from Γ wasn't calculated.", "The remaining notes are on the crystal's structure and ground state.", "The gap in r²SCAN+U may be too narrow, but a U on Mo or W can also open a gap in a crystal that is really a metal.", "r²SCAN+U can choose the wrong magnetic order, or give one to a crystal that really has none."], "caution": "Some of these results are doubtful; see the notes after them.", "structure": {"cell": {"a": 9.721, "b": 9.066, "c": 5.367, "beta": 110.74}, "sites": [["Mo", "4e", 0, 0.107, 0.25], ["Si", "8f", 0.1939, 0.4188, 0.2473], ["O", "8f", 0.1233, 0.0643, 0.6337], ["O", "8f", 0.1399, 0.2508, 0.2092], ["O", "8f", 0.1386, 0.498, 0.4642]], "relaxed_in": "r²SCAN+U (U = 2.7 eV on Mo)", "starting_structure": "a calculated one from the Alexandria database"}, "values": {"static_permittivity": null, "electronic_permittivity": 3.33, "ionic_permittivity": null, "refractive_index": 1.83, "principal_refractive_indices": [1.808, 1.826, 1.841], "birefringence": 0.033, "reflectance_below_the_gap": 0.085, "electronic_polarisability_Å3_per_formula_unit": 11.5, "static_permittivity_tensor": null, "electronic_permittivity_tensor": [[3.36, 0, 0.05], [0, 3.33, 0], [0.05, 0, 3.3]], "born_charges_e": [{"site": "Mo", "mean": 4.72, "tensor": [[5.19, 0, -0.32], [0, 4.37, 0], [-0.42, 0, 4.6]]}, {"site": "Si", "mean": 3.77, "tensor": [[3.7, 1.27, 0.15], [0.32, 3.92, 0.14], [0.46, 0.12, 3.7]]}, {"site": "O1", "mean": -2.08, "tensor": [[-2.24, -0.52, -0.34], [-0.56, -1.45, 0.56], [-0.47, 0.45, -2.56]]}, {"site": "O2", "mean": -2.18, "tensor": [[-2.5, -1.94, 0.03], [-1.31, -2.95, -0.03], [0.08, -0.07, -1.11]]}, {"site": "O3", "mean": -1.86, "tensor": [[-1.55, 0.31, 0.33], [0.3, -1.7, -0.87], [0.14, -0.76, -2.34]]}], "infrared_active_frequencies_cm-1": [105, 132, 184, 229, 246, 256, 281, 358, 362, 381, 387, 447, 447, 503, 584, 607, 636, 795, 796, 814, 960, 1011, 1088, 1124], "permittivity_that_each_adds": null, "other_optical_frequencies_cm-1": [-104, 120, 127, 168, 178, 188, 224, 225, 263, 314, 319, 355, 376, 392, 443, 507, 517, 564, 591, 689, 795, 820, 864, 884, 1056, 1093, 1125], "highest_polar_longitudinal_frequency_cm-1": 1213}, "ground_state": {"method": "r²SCAN+U", "program": "dft", "energy_above_hull_meV_per_atom": 85, "magnetic_order": "ferromagnetic", "kind_of_order_is_decided_in_this_method": false}, "notes_on_the_results": {"notes": ["The static permittivity is too unsure to count as a result. A vibration at Γ is imaginary, at 104i cm⁻¹, so in r²SCAN+U the crystal would distort, unless zero-point motion or heat holds it. The ions' response holds only at a minimum. Moving the atoms along the vibration at 104i cm⁻¹ would lower the space group to P-1. As calculated, the static permittivity would be 6.86 along b, and from 8.13 to 12.8 in the plane of a and c, with a mean of 9.27.", "The lowest optical vibration's kinetic energy is 45% O, 44% Mo and 11% Si, and the highest one's 90% O and 10% Si.", "By site, the lowest vibration's kinetic energy is 44% Mo, 23% O1, 13% O2 and 11% Si.", "Where the gap without exact exchange is narrow or closed, as it is here, HSE06's electronic permittivity can be far off.", "The structure's symmetry forbids piezoelectricity.", "For comparison, the crystal was relaxed again and calculated wholly in PBEsol, with a U of 4.38 eV on Mo. Its volume there is 0.3% larger. That gives a mean electronic permittivity of 3.63 and a static one of 9.71, with the lowest vibration at 47 cm⁻¹. That relaxation, and any run in PBEsol with phonons or Berry phases, count in this record's times, but not in its values.", "The remaining notes are on the crystal's structure and ground state.", "Started from a learned potential's guess instead, DFT relaxes the crystal into another form, with space group C2/c and 11.98 Å³ per atom, which is 5 meV per atom lower.", "Another structure of this formula, one from the Materials Project in space group C2/c too but with its atoms arranged differently, lies 5 meV per atom below the crystal.", "A U works against bonds between atoms of Mo or W, and favours moments in their place: in our tests with r²SCAN, it removed the pairs of MoO₂'s measured structure, and took the real La₂Mo₂O₇ from 9 to 67 meV per atom above the hull. Here such atoms have moments and lie near enough to bond, so those moments, the structure and any gap may be false, and the crystal may seem more stable than it is."]}, "run_times": {"this_property": ["r²SCAN+U finite-difference Γ-point phonons with their ground state (18 atoms, 120 k-points, spin-polarised): 14 min on 16 vCPUs (AMD EPYC).", "r²SCAN+U single point with Berry-phase polarisation, 28 runs (18 atoms, 252 k-points, spin-polarised): 87 s to 3.5 min each on 16 vCPUs (AMD EPYC), summing to 76 min.", "HSE06 single point (18 atoms, 36 k-points, spin-polarised): 2.0 min on 16 vCPUs (AMD EPYC).", "HSE06 DFPT permittivity and Born charges with their ground state (18 atoms, 36 k-points, 4×4×4 k-mesh for the field's response in a reduced basis, 288-point k-mesh for the sum of the electric susceptibility, 12-point k-mesh for the exact exchange in that response, spin-polarised): 45 min on 32 vCPUs (AMD EPYC).", "PBEsol+U single point, 4 runs (18 atoms, spin-polarised): from 5 s (24 k-points, light settings) to 11 s (45 k-points) on 4 vCPUs, summing to 27 s.", "PBEsol+U single point (18 atoms, 175 k-points, spin-polarised): 8 s on 16 vCPUs (AMD EPYC).", "PBEsol+U search for the lowest filling of the orbitals, 2 runs (18 atoms, 12 k-points, spin-polarised, light settings): 4 to 23 s each on 4 vCPUs.", "PBEsol+U relaxation (18 atoms, 45 k-points, spin-polarised, 6 steps): 18 s on 4 vCPUs (Intel Xeon 6975P-C).", "PBEsol+U single point with band energies (18 atoms, 175 k-points, bands at 108 k-points, spin-polarised): 3 s on one H100 GPU.", "PBEsol+U single point with band energies (18 atoms, 175 k-points, bands at 21 k-points, spin-polarised): 7 s on 16 vCPUs (AMD EPYC).", "PBEsol+U DFPT Γ-point phonons, permittivity and Born charges with their ground state (18 atoms, 120 k-points, 480-point k-mesh for the field's response in a reduced basis, 800-point k-mesh for the sum of the electric susceptibility, spin-polarised): 25 min on 16 vCPUs (AMD EPYC).", "Together these used 55 vCPU-hours and 3 s of an H100."]}}